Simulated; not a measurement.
{"property": "binding of a point defect to a dislocation", "host": "GaP", "host_structure": "zinc-blende", "dislocation": "Lomer edge dislocation", "burgers_vector": "1/2⟨110⟩, 3.86 Å long", "line": "⟨110⟩", "glide_plane": "{001}", "core": "Ga core", "form": "5/7 ring (rings as seen along the line)", "defect": "interstitial Cu", "series": ["Interstitials at the Lomer edge dislocation (Ga core) in GaP, by defect", "Interstitial Cu at the dislocations of GaP, by dislocation"], "definition": "The defect's energy in the perfect crystal less that at its best place found at the core, each over the same cell without it, so that a positive value means attraction. The defect is defined by the atoms added and removed, and may take any shape. The main value has the Fermi level at the middle of each method's own gap, and on each side the charge that HSE06 makes stable there, among those found. The cores' own bands keep their filling.", "cell": "A periodic cell of 560 atoms, 15.4 Å long along the line, has two straight dislocations of opposite sign. Each lies 19 Å from the nearest other, and the cell was strained to cancel its mean stress, except along the line. The two cores are chemically unlike, and can carry opposite charges, which shifts each one's electrostatic potential. One dislocation takes the defect.", "method": "Plane-wave PAW DFT in our DFT code, at 0 K, with no vibrations or spin–orbit coupling. Every run has a cutoff of 330 eV (the middle of its fade, and below the program's default for many elements) and Gaussian smearing of 0.01 eV. r²SCAN relaxed the structures, at its own lattice. The values in HSE06 and a dielectric-dependent r²SCAN hybrid (10.7% exact exchange, which is 1/ε∞ in r²SCAN) are single points on those. Each supercell's energy follows our DFT code's search for lower electronic states, magnetic ones included. The reference is a perfect supercell of 576 atoms with the same length along the line. Forces are under 0.02 eV/Å, at the k-point (¼, ¼, ¼). Charged cells have Kumagai and Oba's correction, with r²SCAN's static permittivity (a mean of 11.4), and the two cells are aligned by the potential at the atoms farthest from the cores. A charge counts only where our own test finds its carriers bound to the defect, and not spread through the cell or along a core. A carrier that only a hybrid's own relaxation would trap is missed.", "search": "At the core the learned potential PET-MAD made 93 relaxations, from unlike hollows and other places and from random leaps. At each charge of the main search another learned potential relaxed 73 starts. In 232 more in all, the interstitial had changed places with a near atom. DFT relaxed 33 structures: the lowest of those, and at other charges its own lowest and some with a bond opened. The perfect crystal was searched likewise, with 17 in DFT.", "known_errors": "This kind of calculation missed its small check against measurements. In Si, r²SCAN binds neutral O 44% and neutral B 90% more strongly than measured, and neutral Au 53% more weakly, though measurements average over sites. A weaker check of sites, mostly against images of nitride alloys, passed with 9 of 10: in eight cases in GaN, AlN and diamond (four from one experiment) r²SCAN puts the solute on the observed side of the core, as its size alone would, and in GaN it picks the dislocation that gathers more Al, but not the one that gathers more Mg. Binding energies in other hosts, and the charge levels, are unchecked. In 15 repeats, a cell with 1.8 times the atoms changed r²SCAN's binding by 0.025 eV (3%) on average, and by up to 0.08 eV (20%) for a charged dopant in GaAs. In 5, a longer line changed it by 0.016 eV (1%) on average. In 29 random cases, two searches from different seeds, one twice as wide and neither with exchanges of atoms, gave main values within 0.05 eV in 25. For a vacancy and an interstitial in SiC they differed by 0.6 and 0.7 eV (19 and 66%). In 6 cases the energy at some charge differed by over 0.1 eV, so the other charges and the levels are less sure. On 67 bindings in 14 semiconductors, r²SCAN in VASP differed by 0.024 eV (2%) on average, and at most by 0.18 eV (43%), for Cu in InP. That leaves out five in which VASP ended in another spin state, and those in which it gave no value. In 58 tests of r²SCAN, PBEsol and RPBE on small cells, these settings gave forces within 0.5% of those at 600 eV with the default cores.", "doubts": ["A charged defect's binding here includes the electrostatic potential of a charged line, which depends on the distance to the other core, and in a real crystal on its screening.", "Some of these results are doubtful; see the notes after them."], "charge": {"at_the_core": 1, "in_the_perfect_crystal": 1}, "binding_energy_eV": {"r²SCAN": 1.04, "HSE06": 1.0, "dielectric-dependent r²SCAN hybrid": 1.06}, "agreement": "All find attraction. They span 0.06 eV, or 6% of their mean size.", "by_charge": {"+3": {"r²SCAN at the core": "2 P + 2 Ga at 2.27–2.57 Å, 0.0 μB, but not stable while the clean core is neutral, so the core itself may hold these carriers", "r²SCAN in the perfect crystal": "leaves holes in a band"}, "+2": {"r²SCAN at the core": "2 P + 2 Ga at 2.27–2.57 Å, 1.0 μB, but not stable while the clean core is neutral, so the core itself may hold these carriers", "r²SCAN in the perfect crystal": "not calculated"}, "+1": {"r²SCAN at the core": "2 P + 2 Ga at 2.27–2.56 Å, 0.0 μB", "r²SCAN in the perfect crystal": "4 P + 6 Ga at 2.39–2.79 Å, 0.0 μB", "binding_eV": {"r²SCAN": 1.04, "HSE06": 1.0}}, "0": {"r²SCAN at the core": "3 P + 1 Ga at 2.21–2.44 Å, 1.0 μB, but not stable while the clean core is neutral, so the core itself may hold these carriers", "r²SCAN in the perfect crystal": "4 P + 6 Ga at 2.39–2.79 Å, 1.0 μB"}, "−1": {"r²SCAN at the core": "3 P + 1 Ga at 2.21–2.51 Å, 0.0 μB, but not stable while the clean core is neutral, so the core itself may hold these carriers", "r²SCAN in the perfect crystal": "3 P + 1 Ga at 2.17–2.33 Å, 0.0 μB"}, "−3": {"r²SCAN at the core": "leaves electrons in a band", "r²SCAN in the perfect crystal": "leaves electrons in a band"}}, "charge_levels": {"about": "Transitions between the charges that count, in eV above the perfect crystal's valence edge, so with no shallow, hydrogen-like ones. HSE06 has only the charges that r²SCAN makes stable, or nearly so, in or near its gap, at the core or in the crystal. The core's are given only within the window in which the clean core stays neutral, as judged by the clean array's bands and by opening a bond to trap two carriers.", "r²SCAN": {"crystal's_gap": 1.85, "in_the_perfect_crystal": {"+1/0": 1.69, "0/−1": 1.7}, "window": [0.34, 1.14], "at_the_core": "none found", "binding_eV_with_the_Fermi_level_at_the_window's_ends": [1.04, 1.04]}, "HSE06": {"crystal's_gap": 2.23, "in_the_perfect_crystal": {"+1/−1": 2.07}, "window": [0.5, 1.59], "at_the_core": "none found", "binding_eV_with_the_Fermi_level_at_the_window's_ends": [1.0, 1.0]}}, "by_place": {"about": "r²SCAN's binding at each unlike place that it relaxed, with the charge +1 there and in the perfect crystal. ", "columns": ["x from the core's middle (Å)", "y", "the clean site's volume (% over the crystal's)", "nearest atoms", "binding (eV)"], "rows": [[0.7, 0.6, 9.1, "2 P + 2 Ga at 2.27–2.56 Å", 1.04], [-1.9, 3.0, 11.9, "2 P + 1 Ga at 2.22–2.37 Å", 0.42], [1.2, 4.3, 12.2, "3 P + 3 Ga at 2.33–2.73 Å", 0.42], [3.0, 1.0, 7.9, "3 P + 1 Ga at 2.23–2.42 Å", 0.26]]}, "structures_in_r²SCAN": {"about": "Of the main states. Atoms are given in Å from the guest, with z along the line, and at the core y normal to {001}. The crystal's nearest neighbours are 2.36 Å apart. An interstitial's clean site is the six nearest atoms of the clean cell. A Löwdin charge depends on its basis, and suits only a comparison of the two places.", "clean_core": {"period_ang": 3.86, "in_7.71_ang_of_line": {"rings_of_3_4_5_or_7_atoms": {"5": 4, "7": 4}, "atoms_without_their_four_usual_neighbours": {"Ga bonded to 1 Ga and 3 P": 4}}, "shortest_and_longest_bonds_ang": {"Ga–P": [2.27, 2.62], "Ga–Ga": [2.42, 2.42]}, "least_and_greatest_bond_angle_deg": [99, 133]}, "at_the_core": {"ang_from_the_core's_middle": 0.9, "side": "away from the extra half-plane (stretched)", "clean_site's_Voronoi_volume_percent_over_the_crystal's": 9.1, "electron's_potential_energy_at_the_clean_site_over_the_far_atoms'_eV": 0.42, "nearest_atoms": "2 P + 2 Ga at 2.27–2.56 Å", "host_atoms_that_moved_over_0.3_bonds": 0, "Lowdin_charge_e": 0.77, "moment_added_to_the_cell_muB": 0.0, "charge_correction_eV": 0.06, "atoms": ["Cu 0.00 0.00 0.00", "P -0.99 1.82 -0.93", "P 2.18 -0.62 0.95", "Ga 2.15 0.56 -1.08", "Ga 0.56 -2.34 0.87", "Ga -1.94 -2.21 0.84", "Ga 1.65 0.76 2.86", "Ga -3.23 0.75 -1.01", "P -0.73 1.86 2.85", "Ga -0.80 3.34 0.94", "P -3.58 -0.59 0.91", "Ga 0.50 -2.29 -2.95", "P 2.18 -0.67 -3.03", "P 1.06 -3.56 -1.05", "Ga -1.93 -2.27 -2.96"]}, "in_the_perfect_crystal": {"nearest_atoms": "4 P + 6 Ga at 2.39–2.79 Å", "host_atoms_that_moved_over_0.3_bonds": 0, "Lowdin_charge_e": 0.88, "moment_added_to_the_cell_muB": 0.0, "charge_correction_eV": 0.06, "atoms": ["Cu 0.00 0.00 0.00", "P 0.00 -2.39 0.00", "P 2.26 0.80 0.00", "P -1.13 0.80 -1.95", "P -1.13 0.80 1.95", "Ga 2.28 -1.61 0.00", "Ga -1.14 -1.61 -1.97", "Ga 1.14 1.61 -1.97", "Ga -1.14 -1.61 1.97", "Ga 1.14 1.61 1.97", "Ga -2.28 1.61 0.00"]}}, "notes_on_the_results": {"doubts": ["So whatever happens over about 5 Å from a core may owe more to the cell than to a lone dislocation."]}, "run_times": ["r²SCAN relaxation of the host alone in the dipole's cell, with a search for lower electronic states, in our DFT code (560 atoms): 37 s on one H200.", "a search of a defect's sites and shapes, with the learned potential PET-MAD, 2 runs (560 to 576 atoms): 325 to 351 s each on 16 vCPUs (AMD EPYC, Intel Xeon).", "r²SCAN relaxation of the defect in the dipole's cell, with a search for lower electronic states, in our DFT code, 33 runs (561 atoms): 59 to 101 s each on one H100.", "relaxations with a learned potential, and not DFT, 17 runs (561 to 577 atoms): 4 to 22 s each on one shared H100.", "r²SCAN relaxation of the host after the guest has left, in the dipole's cell, with a search for lower electronic states, in our DFT code, 5 runs (560 atoms): 40 to 58 s each on one H100.", "HSE06 single point of the defect in the dipole's cell, with a search for lower electronic states, in our DFT code, 4 runs (561 atoms): 103 to 115 s each on one H100.", "HSE06 single point of the host alone in the dipole's cell, with a search for lower electronic states, in our DFT code (560 atoms): 84 s on one H200.", "r²SCAN relaxation of carriers that the clean core traps, in the dipole's cell, with a search for lower electronic states, in our DFT code (560 atoms): 41 s on one H200.", "HSE06 single point of carriers that the clean core traps, in the dipole's cell, with a search for lower electronic states, in our DFT code (560 atoms): 81 s on one H100.", "r²SCAN relaxation of carriers that the clean core traps, in the dipole's cell, with a search for lower electronic states, in our DFT code (560 atoms): 63 s on one H100.", "dielectric-dependent r²SCAN hybrid single point of the defect in the dipole's cell, with a search for lower electronic states, in our DFT code (561 atoms): 123 s on one H100.", "dielectric-dependent r²SCAN hybrid single point of the host alone in the dipole's cell, with a search for lower electronic states, in our DFT code (560 atoms): 104 s on one H200.", "r²SCAN relaxation of the host alone in the perfect supercell, with a search for lower electronic states, in our DFT code (576 atoms): 35 s on one H200.", "r²SCAN relaxation of the defect in the perfect supercell, with a search for lower electronic states, in our DFT code, 17 runs (577 atoms): 55 to 110 s each on one H100.", "HSE06 single point of the defect in the perfect supercell, with a search for lower electronic states, in our DFT code, 3 runs (577 atoms): 108 to 146 s each on one H100.", "HSE06 single point of the host alone in the perfect supercell, with a search for lower electronic states, in our DFT code (576 atoms): 79 s on one H200.", "dielectric-dependent r²SCAN hybrid single point of the defect in the perfect supercell, with a search for lower electronic states, in our DFT code (577 atoms): 135 s on one H100.", "dielectric-dependent r²SCAN hybrid single point of the host alone in the perfect supercell, with a search for lower electronic states, in our DFT code (576 atoms): 112 s on one H200."]}